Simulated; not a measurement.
{"material": "amorphous Ta₀.₆Ca₀.₄O₁.₉ on GaN", "family": "amorphous insulators on GaN and silicon carbide", "design": {"channel": "GaN", "host": "Ta", "guest": "Ca", "share": 0.4, "nitrogen": 0}, "what": "one periodic stack of amorphous Ta₀.₆Ca₀.₄O₁.₉ and GaN(0001), with two interfaces", "formula": "Ca15Ga120Ta22H18N120O79", "method": "Quenched from the melt with the learned potential PET-MAD, and partly relaxed in r²SCAN with the channel's inner planes held. The barriers use this stack's line-up, HSE06 edges for the channel, and dielectric-dependent PBE0 edges for the vibrating glass. The channel is two mirrored halves, whose backs are capped with hydrogen and face each other across a gap.", "check_against_measurements": {"summary": "Barriers for holes were compared with 18 photoemission values from three groups, mostly of simple oxides on GaN. A change of insulator within one group's values was 0.63 eV off, against 1.03 eV for predicting no change, but among the metal oxides alone it was hardly better than predicting no change. Barriers for electrons failed the same check (1.6 eV off, no better than no change), and oxynitrides, the interface's own dipole and the other properties are unchecked.", "properties": {"barrier for holes": {"bar": "missed, with an error in a change of 0.63 eV, where 0.5 was allowed and predicting no change gives 1.03", "least_change_taken_as_resolved": "0.65 eV"}}, "failed": {"barrier for electrons": "an error in a change of 1.63 eV, against a bar of 0.50 and 1.60 for predicting no change"}}, "known_limit": "Against 12 measured cases on GaN and SiC, ten of this method's conduction edges were within about 0.8 eV, as often high as low. MgO's was about 3 eV too low, and that of an oxide of Al and Ti 1.5 eV too high. So a change in the barrier for electrons between insulators was no better than predicting none.", "caveats": ["By our own rule, a cell is partly crystallised if its cations' strongest Bragg peak is over half a perfect crystal's. Glassy ones have 0.15 to 0.4 of it, and some lie between.", "The hybrid's gaps of these glasses can miss those of real films by about 2 eV either way. Silica's is 9.9 eV against a measured 8.9 (Afanas'ev and Stesmans, 2000), and MgO's barriers on GaN are 2.3 eV for holes and 0.1 for electrons, against a measured 1.2 and 2.8 (Supardan and colleagues, 2019)."], "against_photoemission": "This very pair wasn't compared. In the check's Ta₂O₅ on GaN, the insulator's conduction edge over the channel's valence edge is 0.78 eV above one group's measured value, and the barrier for holes is 0.44 eV above one group's measured value. This design may miss by another amount.", "quench_ps": 13.8, "partly_crystallised": false, "strongest_bragg_peak_of_the_cations": 0.291, "barriers_ev": {"electrons": 1.535, "holes": 1.59}, "r2scan_gap_at_one_k_point_ev": 2.413, "largest_force_left_ev_angstrom": 0.066, "structure_from_learned_potential": {"lattice_angstrom": [[9.567, 5.524, 0.0], [-9.567, 5.524, 0.0], [0.0, 0.0, 47.336]], "sites_fractional": [["Ga", 0.0077, 0.503, 0.5911], ["Ga", 0.1685, 0.8326, 0.5938], ["Ga", 0.9997, 0.9997, 0.593], ["Ga", 0.1664, 0.331, 0.5937], ["Ga", 0.3349, 0.6653, 0.5939], ["Ga", 0.333, 0.164, 0.5936], ["Ga", 0.5032, 0.5012, 0.593], ["Ga", 0.669, 0.8292, 0.594], ["Ga", 0.5006, 0.9977, 0.5951], ["Ga", 0.6661, 0.332, 0.5847], ["Ga", 0.8337, 0.6613, 0.5932], ["Ga", 0.8356, 0.1686, 0.5936], ["N", 0.1728, 0.6704, 0.5782], ["N", 0.3348, 0.9985, 0.5795], ["N", 0.1666, 0.1651, 0.5792], ["N", 0.3339, 0.4976, 0.5803], ["N", 0.5031, 0.831, 0.5803], ["N", 0.5, 0.3339, 0.5786], ["N", 0.6696, 0.6651, 0.5788], ["N", 0.8312, 0.9993, 0.5799], ["N", 0.6683, 0.1653, 0.5793], ["N", 0.8362, 0.498, 0.5783], ["N", 0.9994, 0.8312, 0.5806], ["N", 0.0021, 0.3328, 0.5789], ["Ga", 0.1686, 0.6683, 0.5378], ["Ga", 0.3336, 0.9995, 0.5386], ["Ga", 0.1666, 0.1666, 0.5383], ["Ga", 0.3329, 0.4999, 0.5386], ["Ga", 0.5003, 0.8327, 0.5389], ["Ga", 0.4977, 0.3334, 0.5371], ["Ga", 0.667, 0.6668, 0.538], ["Ga", 0.8327, 0.9994, 0.5385], ["Ga", 0.6667, 0.1639, 0.5374], ["Ga", 0.8354, 0.5017, 0.5368], ["Ga", 0.0005, 0.8334, 0.5386], ["Ga", 0.0005, 0.3329, 0.538], ["N", 0.0, 0.5, 0.5243], ["N", 0.1667, 0.8333, 0.5243], ["N", 0.0, 0.0, 0.5243], ["N", 0.1667, 0.3333, 0.5243], ["N", 0.3333, 0.6667, 0.5243], ["N", 0.3333, 0.1667, 0.5243], ["N", 0.5, 0.5, 0.5243], ["N", 0.6667, 0.8333, 0.5243], ["N", 0.5, 0.0, 0.5243], ["N", 0.6667, 0.3333, 0.5243], ["N", 0.8333, 0.6667, 0.5243], ["N", 0.8333, 0.1667, 0.5243], ["Ga", 0.0, 0.5, 0.483], ["Ga", 0.1667, 0.8333, 0.483], ["Ga", 0.0, 0.0, 0.483], ["Ga", 0.1667, 0.3333, 0.483], ["Ga", 0.3333, 0.6667, 0.483], ["Ga", 0.3333, 0.1667, 0.483], ["Ga", 0.5, 0.5, 0.483], ["Ga", 0.6667, 0.8333, 0.483], ["Ga", 0.5, 0.0, 0.483], ["Ga", 0.6667, 0.3333, 0.483], ["Ga", 0.8333, 0.6667, 0.483], ["Ga", 0.8333, 0.1667, 0.483], ["N", 0.1667, 0.6667, 0.4695], ["N", 0.3333, 1.0, 0.4695], ["N", 0.1667, 0.1667, 0.4695], ["N", 0.3333, 0.5, 0.4695], ["N", 0.5, 0.8333, 0.4695], ["N", 0.5, 0.3333, 0.4695], ["N", 0.6667, 0.6667, 0.4695], ["N", 0.8333, 1.0, 0.4695], ["N", 0.6667, 0.1667, 0.4695], ["N", 0.8333, 0.5, 0.4695], ["N", 0.0, 0.8333, 0.4695], ["N", 1.0, 0.3333, 0.4695], ["Ga", 0.1667, 0.6667, 0.4281], ["Ga", 0.3333, 1.0, 0.4281], ["Ga", 0.1667, 0.1667, 0.4281], ["Ga", 0.3333, 0.5, 0.4281], ["Ga", 0.5, 0.8333, 0.4281], ["Ga", 0.5, 0.3333, 0.4281], ["Ga", 0.6667, 0.6667, 0.4281], ["Ga", 0.8333, 1.0, 0.4281], ["Ga", 0.6667, 0.1667, 0.4281], ["Ga", 0.8333, 0.5, 0.4281], ["Ga", 0.0, 0.8333, 0.4281], ["Ga", 1.0, 0.3333, 0.4281], ["N", 0.0, 0.5, 0.4146], ["N", 0.1667, 0.8333, 0.4146], ["N", 0.0, 0.0, 0.4146], ["N", 0.1667, 0.3333, 0.4146], ["N", 0.3333, 0.6667, 0.4146], ["N", 0.3333, 0.1667, 0.4146], ["N", 0.5, 0.5, 0.4146], ["N", 0.6667, 0.8333, 0.4146], ["N", 0.5, 0.0, 0.4146], ["N", 0.6667, 0.3333, 0.4146], ["N", 0.8333, 0.6667, 0.4146], ["N", 0.8333, 0.1667, 0.4146], ["Ga", 0.0, 0.5, 0.3733], ["Ga", 0.1667, 0.8333, 0.3733], ["Ga", 0.0, 0.0, 0.3733], ["Ga", 0.1667, 0.3333, 0.3733], ["Ga", 0.3333, 0.6667, 0.3733], ["Ga", 0.3333, 0.1667, 0.3733], ["Ga", 0.5, 0.5, 0.3733], ["Ga", 0.6667, 0.8333, 0.3733], ["Ga", 0.5, 0.0, 0.3733], ["Ga", 0.6667, 0.3333, 0.3733], ["Ga", 0.8333, 0.6667, 0.3733], ["Ga", 0.8333, 0.1667, 0.3733], ["N", 0.1667, 0.6667, 0.3597], ["N", 0.3333, 1.0, 0.3597], ["N", 0.1667, 0.1667, 0.3597], ["N", 0.3333, 0.5, 0.3597], ["N", 0.5, 0.8333, 0.3597], ["N", 0.5, 0.3333, 0.3597], ["N", 0.6667, 0.6667, 0.3597], ["N", 0.8333, 1.0, 0.3597], ["N", 0.6667, 0.1667, 0.3597], ["N", 0.8333, 0.5, 0.3597], ["N", 0.0, 0.8333, 0.3597], ["N", 1.0, 0.3333, 0.3597], ["H", 0.3333, 1.0, 0.3382], ["H", 0.1667, 0.1667, 0.3382], ["H", 0.3333, 0.5, 0.3382], ["H", 0.5, 0.8333, 0.3382], ["H", 0.6667, 0.6667, 0.3382], ["H", 0.6667, 0.1667, 0.3382], ["H", 0.8333, 0.5, 0.3382], ["H", 0.0, 0.8333, 0.3382], ["H", 1.0, 0.3333, 0.3382], ["Ga", 0.9947, 0.5017, 0.0003], ["Ga", 0.1806, 0.8273, 0.0002], ["Ga", 0.0001, 0.001, 0.0016], ["Ga", 0.1675, 0.3337, 0.9976], ["Ga", 0.3249, 0.6813, 0.0002], ["Ga", 0.3273, 0.1614, 0.0009], ["Ga", 0.4989, 0.5073, 0.9979], ["Ga", 0.668, 0.8349, 0.0006], ["Ga", 0.4978, 0.002, 0.9991], ["Ga", 0.6649, 0.3336, 0.0009], ["Ga", 0.8318, 0.667, 0.0], ["Ga", 0.8305, 0.1668, 0.001], ["N", 0.1554, 0.6573, 0.0171], ["N", 0.3345, 0.0006, 0.0146], ["N", 0.1652, 0.17, 0.0143], ["N", 0.3303, 0.5079, 0.0108], ["N", 0.5022, 0.8373, 0.0129], ["N", 0.495, 0.3356, 0.0115], ["N", 0.6658, 0.6678, 0.0138], ["N", 0.8328, 0.0008, 0.0145], ["N", 0.6654, 0.1677, 0.0145], ["N", 0.8289, 0.5005, 0.0144], ["N", 0.0069, 0.8333, 0.0112], ["N", 0.0006, 0.3347, 0.0117], ["Ga", 0.1653, 0.6654, 0.0564], ["Ga", 0.3339, 0.9999, 0.0551], ["Ga", 0.1666, 0.1677, 0.055], ["Ga", 0.3326, 0.5011, 0.0535], ["Ga", 0.5006, 0.8343, 0.0545], ["Ga", 0.4995, 0.3341, 0.054], ["Ga", 0.6664, 0.6665, 0.0548], ["Ga", 0.833, 0.0001, 0.0552], ["Ga", 0.6663, 0.1665, 0.055], ["Ga", 0.8333, 0.5002, 0.0551], ["Ga", 0.0015, 0.8328, 0.054], ["Ga", 0.0009, 0.3341, 0.054], ["N", 0.0, 0.5, 0.0684], ["N", 0.1667, 0.8333, 0.0684], ["N", 0.0, 0.0, 0.0684], ["N", 0.1667, 0.3333, 0.0684], ["N", 0.3333, 0.6667, 0.0684], ["N", 0.3333, 0.1667, 0.0684], ["N", 0.5, 0.5, 0.0684], ["N", 0.6667, 0.8333, 0.0684], ["N", 0.5, 0.0, 0.0684], ["N", 0.6667, 0.3333, 0.0684], ["N", 0.8333, 0.6667, 0.0684], ["N", 0.8333, 0.1667, 0.0684], ["Ga", 0.0, 0.5, 0.1097], ["Ga", 0.1667, 0.8333, 0.1097], ["Ga", 0.0, 0.0, 0.1097], ["Ga", 0.1667, 0.3333, 0.1097], ["Ga", 0.3333, 0.6667, 0.1097], ["Ga", 0.3333, 0.1667, 0.1097], ["Ga", 0.5, 0.5, 0.1097], ["Ga", 0.6667, 0.8333, 0.1097], ["Ga", 0.5, 0.0, 0.1097], ["Ga", 0.6667, 0.3333, 0.1097], ["Ga", 0.8333, 0.6667, 0.1097], ["Ga", 0.8333, 0.1667, 0.1097], ["N", 0.1667, 0.6667, 0.1233], ["N", 0.3333, 1.0, 0.1233], ["N", 0.1667, 0.1667, 0.1233], ["N", 0.3333, 0.5, 0.1233], ["N", 0.5, 0.8333, 0.1233], ["N", 0.5, 0.3333, 0.1233], ["N", 0.6667, 0.6667, 0.1233], ["N", 0.8333, 1.0, 0.1233], ["N", 0.6667, 0.1667, 0.1233], ["N", 0.8333, 0.5, 0.1233], ["N", 0.0, 0.8333, 0.1233], ["N", 1.0, 0.3333, 0.1233], ["Ga", 0.1667, 0.6667, 0.1646], ["Ga", 0.3333, 1.0, 0.1646], ["Ga", 0.1667, 0.1667, 0.1646], ["Ga", 0.3333, 0.5, 0.1646], ["Ga", 0.5, 0.8333, 0.1646], ["Ga", 0.5, 0.3333, 0.1646], ["Ga", 0.6667, 0.6667, 0.1646], ["Ga", 0.8333, 1.0, 0.1646], ["Ga", 0.6667, 0.1667, 0.1646], ["Ga", 0.8333, 0.5, 0.1646], ["Ga", 0.0, 0.8333, 0.1646], ["Ga", 1.0, 0.3333, 0.1646], ["N", 0.0, 0.5, 0.1781], ["N", 0.1667, 0.8333, 0.1781], ["N", 0.0, 0.0, 0.1781], ["N", 0.1667, 0.3333, 0.1781], ["N", 0.3333, 0.6667, 0.1781], ["N", 0.3333, 0.1667, 0.1781], ["N", 0.5, 0.5, 0.1781], ["N", 0.6667, 0.8333, 0.1781], ["N", 0.5, 0.0, 0.1781], ["N", 0.6667, 0.3333, 0.1781], ["N", 0.8333, 0.6667, 0.1781], ["N", 0.8333, 0.1667, 0.1781], ["Ga", 0.0, 0.5, 0.2195], ["Ga", 0.1667, 0.8333, 0.2195], ["Ga", 0.0, 0.0, 0.2195], ["Ga", 0.1667, 0.3333, 0.2195], ["Ga", 0.3333, 0.6667, 0.2195], ["Ga", 0.3333, 0.1667, 0.2195], ["Ga", 0.5, 0.5, 0.2195], ["Ga", 0.6667, 0.8333, 0.2195], ["Ga", 0.5, 0.0, 0.2195], ["Ga", 0.6667, 0.3333, 0.2195], ["Ga", 0.8333, 0.6667, 0.2195], ["Ga", 0.8333, 0.1667, 0.2195], ["N", 0.1667, 0.6667, 0.233], ["N", 0.3333, 1.0, 0.233], ["N", 0.1667, 0.1667, 0.233], ["N", 0.3333, 0.5, 0.233], ["N", 0.5, 0.8333, 0.233], ["N", 0.5, 0.3333, 0.233], ["N", 0.6667, 0.6667, 0.233], ["N", 0.8333, 1.0, 0.233], ["N", 0.6667, 0.1667, 0.233], ["N", 0.8333, 0.5, 0.233], ["N", 0.0, 0.8333, 0.233], ["N", 1.0, 0.3333, 0.233], ["H", 0.3333, 1.0, 0.2545], ["H", 0.1667, 0.1667, 0.2545], ["H", 0.3333, 0.5, 0.2545], ["H", 0.5, 0.8333, 0.2545], ["H", 0.6667, 0.6667, 0.2545], ["H", 0.6667, 0.1667, 0.2545], ["H", 0.8333, 0.5, 0.2545], ["H", 0.0, 0.8333, 0.2545], ["H", 1.0, 0.3333, 0.2545], ["Ta", 0.9237, 0.6211, 0.8356], ["O", 0.5066, 0.5454, 0.9593], ["O", 0.1368, 0.6454, 0.8367], ["O", 0.0853, 0.654, 0.7483], ["Ca", 0.6189, 0.5343, 0.7979], ["Ta", 0.5366, 0.5762, 0.719], ["O", 0.7329, 0.5373, 0.8395], ["O", 0.8148, 0.1539, 0.9617], ["Ta", 0.4403, 0.2177, 0.7744], ["O", 0.5189, 0.5094, 0.6319], ["O", 0.2585, 0.4989, 0.843], ["O", 0.32, 0.0756, 0.8603], ["O", 0.5719, 0.2064, 0.7446], ["O", 0.626, 0.4834, 0.6857], ["Ca", 0.1924, 0.7299, 0.9286], ["O", 0.2706, 0.1069, 0.9642], ["O", 0.0669, 0.7917, 0.8006], ["O", 0.1094, 0.2676, 0.7402], ["O", 0.3516, 0.3986, 0.7086], ["Ta", 0.6616, 0.1858, 0.9369], ["O", 0.9955, 0.5455, 0.9623], ["O", 0.2862, 0.7862, 0.9723], ["O", 0.615, 0.0318, 0.6951], ["O", 0.0502, 0.9766, 0.7202], ["Ta", 0.7882, 0.1335, 0.7084], ["O", 0.3881, 0.3351, 0.7918], ["O", 0.7931, 0.7916, 0.7957], ["Ca", 0.3578, 0.3384, 0.6583], ["O", 0.8464, 0.0141, 0.682], ["Ca", 0.6383, 0.8298, 0.7664], ["Ta", 0.8351, 0.1452, 0.8442], ["O", 0.9271, 0.5, 0.8647], ["O", 0.7303, 0.7288, 0.7312], ["O", 0.9991, 0.294, 0.862], ["O", 0.3037, 0.1538, 0.7429], ["O", 0.4243, 0.2002, 0.6913], ["Ca", 0.1285, 0.2549, 0.7899], ["O", 0.7653, 0.974, 0.8619], ["O", 0.4605, 0.6432, 0.7434], ["O", 0.6902, 0.5376, 0.9147], ["O", 0.316, 0.8149, 0.678], ["O", 0.2989, 0.754, 0.7926], ["Ta", 0.3372, 0.0656, 0.8978], ["Ca", 0.5306, 0.8529, 0.662], ["Ca", 0.5546, 0.8757, 0.8854], ["O", 0.6938, 0.8424, 0.9614], ["O", 0.0671, 0.0238, 0.779], ["Ca", 0.9607, 0.9552, 0.8791], ["O", 0.8402, 0.7699, 0.6788], ["O", 0.6977, 0.3434, 0.9625], ["O", 0.6754, 0.795, 0.633], ["O", 0.5071, 0.6586, 0.804], ["O", 0.1853, 0.5461, 0.899], ["O", 0.7034, 0.1853, 0.8557], ["Ta", 0.996, 0.1655, 0.653], ["O", 0.8432, 0.1949, 0.8042], ["Ta", 0.8537, 0.531, 0.9362], ["Ta", 0.1037, 0.4919, 0.8641], ["Ta", 0.2074, 0.2131, 0.7181], ["O", 0.5193, 0.6714, 0.9102], ["Ta", 0.8314, 0.012, 0.9376], ["O", 0.9719, 0.8092, 0.8469], ["O", 0.9805, 0.663, 0.9132], ["O", 0.9088, 0.524, 0.8009], ["O", 0.3466, 0.1775, 0.6309], ["O", 0.7992, 0.8491, 0.915], ["O", 0.8624, 0.1984, 0.6325], ["O", 0.1331, 0.4722, 0.7858], ["O", 0.0732, 0.5587, 0.6828], ["Ta", 0.1863, 0.6811, 0.6537], ["Ca", 0.8769, 0.3966, 0.6596], ["O", 0.9948, 0.1202, 0.9151], ["Ta", 0.681, 0.6487, 0.6539], ["Ca", 0.1645, 0.9152, 0.7549], ["Ta", 0.5861, 0.3199, 0.71], ["O", 0.1501, 0.986, 0.9132], ["O", 0.028, 0.5327, 0.6285], ["Ca", 0.6886, 0.3659, 0.8759], ["O", 0.8081, 0.3583, 0.9162], ["O", 0.1887, 0.3134, 0.9584], ["Ca", 0.3298, 0.4657, 0.9222], ["O", 0.7396, 0.3066, 0.6984], ["O", 0.3402, 0.0448, 0.7901], ["O", 0.3092, 0.2527, 0.9119], ["O", 0.5538, 0.6722, 0.684], ["O", 0.9845, 0.0229, 0.9631], ["O", 0.6213, 0.2864, 0.7948], ["O", 0.1421, 0.1774, 0.6803], ["Ta", 0.3596, 0.6631, 0.8194], ["O", 0.5334, 0.1918, 0.9094], ["O", 0.7938, 0.9933, 0.7332], ["Ta", 0.1656, 0.1454, 0.9383], ["Ta", 0.7134, 0.196, 0.776], ["O", 0.5289, 0.0618, 0.9621], ["Ca", 0.3599, 0.0227, 0.6579], ["Ta", 0.0989, 0.6195, 0.7853], ["O", 0.8026, 0.6163, 0.6312], ["Ta", 0.9694, 0.9094, 0.8087], ["O", 0.1529, 0.3135, 0.6332], ["O", 0.9506, 0.2687, 0.6863], ["O", 0.9838, 0.0208, 0.6313], ["Ta", 0.8631, 0.8892, 0.7091], ["O", 0.6031, 0.0116, 0.7769], ["O", 0.3266, 0.6619, 0.6334], ["Ca", 0.0651, 0.4532, 0.7235], ["O", 0.5191, 0.004, 0.6324], ["O", 0.8024, 0.6496, 0.9613], ["O", 0.698, 0.0473, 0.917], ["O", 0.838, 0.253, 0.7442], ["Ca", 0.2909, 0.9078, 0.8283], ["O", 0.4332, 0.8092, 0.8441], ["O", 0.9872, 0.0644, 0.8301], ["Ta", 0.6562, 0.6702, 0.9334], ["O", 0.3559, 0.9082, 0.9012], ["O", 0.572, 0.4389, 0.7412], ["O", 0.1714, 0.8255, 0.633]]}, "structure_after_r2scan": {"lattice_angstrom": [[9.567, 5.524, 0.0], [-9.567, 5.524, 0.0], [0.0, 0.0, 47.336]], "sites_fractional": [["Ga", 0.0086, 0.5034, 0.5909], ["Ga", 0.169, 0.8334, 0.5935], ["Ga", 0.9997, 0.0005, 0.5931], ["Ga", 0.1668, 0.3311, 0.5936], ["Ga", 0.335, 0.6658, 0.5936], ["Ga", 0.3335, 0.1644, 0.5936], ["Ga", 0.5034, 0.5014, 0.5931], ["Ga", 0.6692, 0.829, 0.5938], ["Ga", 0.5008, 0.9976, 0.5944], ["Ga", 0.6662, 0.3323, 0.5849], ["Ga", 0.8337, 0.6614, 0.5932], ["Ga", 0.8361, 0.1691, 0.5933], ["N", 0.1735, 0.6713, 0.578], ["N", 0.335, 0.999, 0.5793], ["N", 0.1669, 0.1653, 0.5793], ["N", 0.3342, 0.4979, 0.5803], ["N", 0.5035, 0.8306, 0.5801], ["N", 0.5003, 0.3343, 0.5786], ["N", 0.67, 0.665, 0.5788], ["N", 0.8314, 0.9995, 0.5799], ["N", 0.6689, 0.1658, 0.5791], ["N", 0.8367, 0.4985, 0.5784], ["N", 0.9993, 0.8318, 0.5807], ["N", 0.0029, 0.3331, 0.5788], ["Ga", 0.1688, 0.6685, 0.5377], ["Ga", 0.3335, 0.9997, 0.5385], ["Ga", 0.1666, 0.1667, 0.5383], ["Ga", 0.3329, 0.4998, 0.5386], ["Ga", 0.5004, 0.8326, 0.5388], ["Ga", 0.4977, 0.3335, 0.5372], ["Ga", 0.667, 0.6669, 0.538], ["Ga", 0.8327, 0.9994, 0.5385], ["Ga", 0.6668, 0.1641, 0.5374], ["Ga", 0.8354, 0.5018, 0.5369], ["Ga", 0.0004, 0.8336, 0.5387], ["Ga", 0.0008, 0.333, 0.538], ["N", 0.0, 0.5, 0.5243], ["N", 0.1667, 0.8333, 0.5243], ["N", 0.0, 0.0, 0.5243], ["N", 0.1667, 0.3333, 0.5243], ["N", 0.3333, 0.6667, 0.5243], ["N", 0.3333, 0.1667, 0.5243], ["N", 0.5, 0.5, 0.5243], ["N", 0.6667, 0.8333, 0.5243], ["N", 0.5, 0.0, 0.5243], ["N", 0.6667, 0.3333, 0.5243], ["N", 0.8333, 0.6667, 0.5243], ["N", 0.8333, 0.1667, 0.5243], ["Ga", 0.0, 0.5, 0.483], ["Ga", 0.1667, 0.8333, 0.483], ["Ga", 0.0, 0.0, 0.483], ["Ga", 0.1667, 0.3333, 0.483], ["Ga", 0.3333, 0.6667, 0.483], ["Ga", 0.3333, 0.1667, 0.483], ["Ga", 0.5, 0.5, 0.483], ["Ga", 0.6667, 0.8333, 0.483], ["Ga", 0.5, 0.0, 0.483], ["Ga", 0.6667, 0.3333, 0.483], ["Ga", 0.8333, 0.6667, 0.483], ["Ga", 0.8333, 0.1667, 0.483], ["N", 0.1667, 0.6667, 0.4695], ["N", 0.3333, 1.0, 0.4695], ["N", 0.1667, 0.1667, 0.4695], ["N", 0.3333, 0.5, 0.4695], ["N", 0.5, 0.8333, 0.4695], ["N", 0.5, 0.3333, 0.4695], ["N", 0.6667, 0.6667, 0.4695], ["N", 0.8333, 1.0, 0.4695], ["N", 0.6667, 0.1667, 0.4695], ["N", 0.8333, 0.5, 0.4695], ["N", 0.0, 0.8333, 0.4695], ["N", 1.0, 0.3333, 0.4695], ["Ga", 0.1667, 0.6667, 0.4281], ["Ga", 0.3333, 1.0, 0.4281], ["Ga", 0.1667, 0.1667, 0.4281], ["Ga", 0.3333, 0.5, 0.4281], ["Ga", 0.5, 0.8333, 0.4281], ["Ga", 0.5, 0.3333, 0.4281], ["Ga", 0.6667, 0.6667, 0.4281], ["Ga", 0.8333, 1.0, 0.4281], ["Ga", 0.6667, 0.1667, 0.4281], ["Ga", 0.8333, 0.5, 0.4281], ["Ga", 0.0, 0.8333, 0.4281], ["Ga", 1.0, 0.3333, 0.4281], ["N", 0.0, 0.5, 0.4146], ["N", 0.1667, 0.8333, 0.4146], ["N", 0.0, 0.0, 0.4146], ["N", 0.1667, 0.3333, 0.4146], ["N", 0.3333, 0.6667, 0.4146], ["N", 0.3333, 0.1667, 0.4146], ["N", 0.5, 0.5, 0.4146], ["N", 0.6667, 0.8333, 0.4146], ["N", 0.5, 0.0, 0.4146], ["N", 0.6667, 0.3333, 0.4146], ["N", 0.8333, 0.6667, 0.4146], ["N", 0.8333, 0.1667, 0.4146], ["Ga", 0.0, 0.5, 0.3733], ["Ga", 0.1667, 0.8333, 0.3733], ["Ga", 0.0, 0.0, 0.3733], ["Ga", 0.1667, 0.3333, 0.3733], ["Ga", 0.3333, 0.6667, 0.3733], ["Ga", 0.3333, 0.1667, 0.3733], ["Ga", 0.5, 0.5, 0.3733], ["Ga", 0.6667, 0.8333, 0.3733], ["Ga", 0.5, 0.0, 0.3733], ["Ga", 0.6667, 0.3333, 0.3733], ["Ga", 0.8333, 0.6667, 0.3733], ["Ga", 0.8333, 0.1667, 0.3733], ["N", 0.1667, 0.6667, 0.3597], ["N", 0.3333, 1.0, 0.3597], ["N", 0.1667, 0.1667, 0.3597], ["N", 0.3333, 0.5, 0.3597], ["N", 0.5, 0.8333, 0.3597], ["N", 0.5, 0.3333, 0.3597], ["N", 0.6667, 0.6667, 0.3597], ["N", 0.8333, 1.0, 0.3597], ["N", 0.6667, 0.1667, 0.3597], ["N", 0.8333, 0.5, 0.3597], ["N", 0.0, 0.8333, 0.3597], ["N", 1.0, 0.3333, 0.3597], ["H", 0.3333, 1.0, 0.3382], ["H", 0.1667, 0.1667, 0.3382], ["H", 0.3333, 0.5, 0.3382], ["H", 0.5, 0.8333, 0.3382], ["H", 0.6667, 0.6667, 0.3382], ["H", 0.6667, 0.1667, 0.3382], ["H", 0.8333, 0.5, 0.3382], ["H", 0.0, 0.8333, 0.3382], ["H", 1.0, 0.3333, 0.3382], ["Ga", 0.9948, 0.5019, 0.0003], ["Ga", 0.1798, 0.8271, 0.0001], ["Ga", 0.9992, 0.0003, 0.0015], ["Ga", 0.1671, 0.333, 0.9979], ["Ga", 0.3244, 0.681, 0.0], ["Ga", 0.3263, 0.1601, 0.0007], ["Ga", 0.4981, 0.5066, 0.9979], ["Ga", 0.6672, 0.834, 0.0005], ["Ga", 0.4974, 0.002, 0.999], ["Ga", 0.6647, 0.3334, 0.0008], ["Ga", 0.8309, 0.666, 0.0], ["Ga", 0.8299, 0.1664, 0.0008], ["N", 0.1557, 0.6576, 0.0171], ["N", 0.3341, 0.9999, 0.0146], ["N", 0.1645, 0.1691, 0.0143], ["N", 0.3299, 0.5075, 0.0108], ["N", 0.5017, 0.8371, 0.0128], ["N", 0.4943, 0.3347, 0.0114], ["N", 0.6653, 0.6672, 0.0137], ["N", 0.832, 0.0003, 0.0144], ["N", 0.6653, 0.1677, 0.0144], ["N", 0.8287, 0.5003, 0.0144], ["N", 0.0059, 0.8327, 0.0112], ["N", 0.0001, 0.3343, 0.0116], ["Ga", 0.1652, 0.6654, 0.0564], ["Ga", 0.3338, 0.9999, 0.0552], ["Ga", 0.1665, 0.1676, 0.055], ["Ga", 0.3325, 0.5012, 0.0535], ["Ga", 0.5005, 0.8343, 0.0544], ["Ga", 0.4993, 0.3339, 0.0539], ["Ga", 0.6664, 0.6665, 0.0547], ["Ga", 0.8328, 0.0001, 0.0552], ["Ga", 0.6663, 0.1665, 0.055], ["Ga", 0.8332, 0.5002, 0.055], ["Ga", 0.0014, 0.8327, 0.0539], ["Ga", 0.0008, 0.334, 0.054], ["N", 0.0, 0.5, 0.0684], ["N", 0.1667, 0.8333, 0.0684], ["N", 0.0, 0.0, 0.0684], ["N", 0.1667, 0.3333, 0.0684], ["N", 0.3333, 0.6667, 0.0684], ["N", 0.3333, 0.1667, 0.0684], ["N", 0.5, 0.5, 0.0684], ["N", 0.6667, 0.8333, 0.0684], ["N", 0.5, 0.0, 0.0684], ["N", 0.6667, 0.3333, 0.0684], ["N", 0.8333, 0.6667, 0.0684], ["N", 0.8333, 0.1667, 0.0684], ["Ga", 0.0, 0.5, 0.1097], ["Ga", 0.1667, 0.8333, 0.1097], ["Ga", 0.0, 0.0, 0.1097], ["Ga", 0.1667, 0.3333, 0.1097], ["Ga", 0.3333, 0.6667, 0.1097], ["Ga", 0.3333, 0.1667, 0.1097], ["Ga", 0.5, 0.5, 0.1097], ["Ga", 0.6667, 0.8333, 0.1097], ["Ga", 0.5, 0.0, 0.1097], ["Ga", 0.6667, 0.3333, 0.1097], ["Ga", 0.8333, 0.6667, 0.1097], ["Ga", 0.8333, 0.1667, 0.1097], ["N", 0.1667, 0.6667, 0.1233], ["N", 0.3333, 1.0, 0.1233], ["N", 0.1667, 0.1667, 0.1233], ["N", 0.3333, 0.5, 0.1233], ["N", 0.5, 0.8333, 0.1233], ["N", 0.5, 0.3333, 0.1233], ["N", 0.6667, 0.6667, 0.1233], ["N", 0.8333, 1.0, 0.1233], ["N", 0.6667, 0.1667, 0.1233], ["N", 0.8333, 0.5, 0.1233], ["N", 0.0, 0.8333, 0.1233], ["N", 1.0, 0.3333, 0.1233], ["Ga", 0.1667, 0.6667, 0.1646], ["Ga", 0.3333, 1.0, 0.1646], ["Ga", 0.1667, 0.1667, 0.1646], ["Ga", 0.3333, 0.5, 0.1646], ["Ga", 0.5, 0.8333, 0.1646], ["Ga", 0.5, 0.3333, 0.1646], ["Ga", 0.6667, 0.6667, 0.1646], ["Ga", 0.8333, 1.0, 0.1646], ["Ga", 0.6667, 0.1667, 0.1646], ["Ga", 0.8333, 0.5, 0.1646], ["Ga", 0.0, 0.8333, 0.1646], ["Ga", 1.0, 0.3333, 0.1646], ["N", 0.0, 0.5, 0.1781], ["N", 0.1667, 0.8333, 0.1781], ["N", 0.0, 0.0, 0.1781], ["N", 0.1667, 0.3333, 0.1781], ["N", 0.3333, 0.6667, 0.1781], ["N", 0.3333, 0.1667, 0.1781], ["N", 0.5, 0.5, 0.1781], ["N", 0.6667, 0.8333, 0.1781], ["N", 0.5, 0.0, 0.1781], ["N", 0.6667, 0.3333, 0.1781], ["N", 0.8333, 0.6667, 0.1781], ["N", 0.8333, 0.1667, 0.1781], ["Ga", 0.0, 0.5, 0.2195], ["Ga", 0.1667, 0.8333, 0.2195], ["Ga", 0.0, 0.0, 0.2195], ["Ga", 0.1667, 0.3333, 0.2195], ["Ga", 0.3333, 0.6667, 0.2195], ["Ga", 0.3333, 0.1667, 0.2195], ["Ga", 0.5, 0.5, 0.2195], ["Ga", 0.6667, 0.8333, 0.2195], ["Ga", 0.5, 0.0, 0.2195], ["Ga", 0.6667, 0.3333, 0.2195], ["Ga", 0.8333, 0.6667, 0.2195], ["Ga", 0.8333, 0.1667, 0.2195], ["N", 0.1667, 0.6667, 0.233], ["N", 0.3333, 1.0, 0.233], ["N", 0.1667, 0.1667, 0.233], ["N", 0.3333, 0.5, 0.233], ["N", 0.5, 0.8333, 0.233], ["N", 0.5, 0.3333, 0.233], ["N", 0.6667, 0.6667, 0.233], ["N", 0.8333, 1.0, 0.233], ["N", 0.6667, 0.1667, 0.233], ["N", 0.8333, 0.5, 0.233], ["N", 0.0, 0.8333, 0.233], ["N", 1.0, 0.3333, 0.233], ["H", 0.3333, 1.0, 0.2545], ["H", 0.1667, 0.1667, 0.2545], ["H", 0.3333, 0.5, 0.2545], ["H", 0.5, 0.8333, 0.2545], ["H", 0.6667, 0.6667, 0.2545], ["H", 0.6667, 0.1667, 0.2545], ["H", 0.8333, 0.5, 0.2545], ["H", 0.0, 0.8333, 0.2545], ["H", 1.0, 0.3333, 0.2545], ["Ta", 0.9247, 0.6186, 0.8361], ["O", 0.5042, 0.5437, 0.9593], ["O", 0.1383, 0.65, 0.8389], ["O", 0.0872, 0.6394, 0.7489], ["Ca", 0.6173, 0.5349, 0.7981], ["Ta", 0.5354, 0.5812, 0.719], ["O", 0.734, 0.5389, 0.8389], ["O", 0.8127, 0.152, 0.9615], ["Ta", 0.4413, 0.2183, 0.7746], ["O", 0.5188, 0.5093, 0.6319], ["O", 0.2637, 0.5033, 0.847], ["O", 0.3233, 0.0837, 0.8601], ["O", 0.5748, 0.2126, 0.7445], ["O", 0.6285, 0.4895, 0.6854], ["Ca", 0.1924, 0.7366, 0.9283], ["O", 0.2671, 0.1021, 0.9642], ["O", 0.0657, 0.7885, 0.7994], ["O", 0.113, 0.2764, 0.7416], ["O", 0.3517, 0.4012, 0.7086], ["Ta", 0.6602, 0.1831, 0.937], ["O", 0.9946, 0.5434, 0.9623], ["O", 0.2845, 0.7848, 0.9719], ["O", 0.6134, 0.042, 0.693], ["O", 0.0474, 0.9821, 0.7208], ["Ta", 0.7845, 0.1382, 0.7077], ["O", 0.3873, 0.3345, 0.7918], ["O", 0.793, 0.7963, 0.7955], ["Ca", 0.3572, 0.3384, 0.6586], ["O", 0.8458, 0.0198, 0.682], ["Ca", 0.6337, 0.8321, 0.7671], ["Ta", 0.8367, 0.149, 0.8445], ["O", 0.9233, 0.4972, 0.8649], ["O", 0.7284, 0.7323, 0.7314], ["O", 0.9987, 0.2964, 0.8628], ["O", 0.3063, 0.1573, 0.7424], ["O", 0.4312, 0.207, 0.6907], ["Ca", 0.1345, 0.2588, 0.7917], ["O", 0.7653, 0.9766, 0.8618], ["O", 0.4573, 0.6492, 0.7425], ["O", 0.6892, 0.5351, 0.9145], ["O", 0.3191, 0.817, 0.6775], ["O", 0.3007, 0.7642, 0.7936], ["Ta", 0.3367, 0.0681, 0.8976], ["Ca", 0.5336, 0.8564, 0.6617], ["Ca", 0.5521, 0.869, 0.8845], ["O", 0.6917, 0.8397, 0.9612], ["O", 0.0719, 0.0267, 0.7799], ["Ca", 0.9585, 0.9532, 0.8792], ["O", 0.8387, 0.7751, 0.6789], ["O", 0.6964, 0.3414, 0.9624], ["O", 0.6745, 0.7939, 0.6327], ["O", 0.4986, 0.6514, 0.8029], ["O", 0.1822, 0.5485, 0.9011], ["O", 0.7027, 0.1885, 0.8543], ["Ta", 0.9959, 0.1685, 0.6529], ["O", 0.8521, 0.2026, 0.8044], ["Ta", 0.8531, 0.5284, 0.9364], ["Ta", 0.1053, 0.4951, 0.866], ["Ta", 0.2059, 0.2178, 0.719], ["O", 0.5178, 0.6668, 0.9099], ["Ta", 0.8278, 0.0083, 0.9376], ["O", 0.9742, 0.8101, 0.8463], ["O", 0.9784, 0.6606, 0.9132], ["O", 0.9148, 0.5196, 0.8017], ["O", 0.3484, 0.1784, 0.6309], ["O", 0.7961, 0.8462, 0.9147], ["O", 0.8625, 0.2003, 0.6322], ["O", 0.1656, 0.4949, 0.7935], ["O", 0.0705, 0.5661, 0.6821], ["Ta", 0.188, 0.6851, 0.6531], ["Ca", 0.8757, 0.4049, 0.6591], ["O", 0.9924, 0.1164, 0.9151], ["Ta", 0.6808, 0.6486, 0.6541], ["Ca", 0.1659, 0.9207, 0.755], ["Ta", 0.5892, 0.3262, 0.7104], ["O", 0.1491, 0.9844, 0.913], ["O", 0.0313, 0.5343, 0.6281], ["Ca", 0.6862, 0.3659, 0.8761], ["O", 0.8059, 0.3559, 0.916], ["O", 0.1862, 0.3106, 0.9585], ["Ca", 0.3258, 0.4658, 0.9228], ["O", 0.7459, 0.3174, 0.699], ["O", 0.3419, 0.0459, 0.7902], ["O", 0.3065, 0.2514, 0.9123], ["O", 0.5528, 0.6751, 0.6837], ["O", 0.9819, 0.0194, 0.963], ["O", 0.6232, 0.2922, 0.7946], ["O", 0.1406, 0.1835, 0.6811], ["Ta", 0.3505, 0.6528, 0.819], ["O", 0.5323, 0.1908, 0.9095], ["O", 0.7837, 0.9932, 0.7323], ["Ta", 0.1626, 0.1431, 0.9386], ["Ta", 0.7206, 0.2043, 0.7768], ["O", 0.5253, 0.0592, 0.9618], ["Ca", 0.3665, 0.0272, 0.6584], ["Ta", 0.1047, 0.6256, 0.7865], ["O", 0.8025, 0.6164, 0.6313], ["Ta", 0.9695, 0.9093, 0.8091], ["O", 0.1535, 0.315, 0.6331], ["O", 0.9485, 0.2735, 0.6858], ["O", 0.9842, 0.024, 0.6313], ["Ta", 0.8603, 0.8933, 0.7094], ["O", 0.6092, 0.0207, 0.7775], ["O", 0.3278, 0.6644, 0.6329], ["Ca", 0.0607, 0.4541, 0.7214], ["O", 0.5181, 0.0036, 0.6317], ["O", 0.801, 0.6472, 0.9612], ["O", 0.6939, 0.0429, 0.9168], ["O", 0.8388, 0.2554, 0.7442], ["Ca", 0.3042, 0.913, 0.8295], ["O", 0.4322, 0.8039, 0.8433], ["O", 0.9867, 0.0639, 0.8302], ["Ta", 0.6542, 0.6667, 0.9333], ["O", 0.3538, 0.9092, 0.8993], ["O", 0.573, 0.4458, 0.7409], ["O", 0.1732, 0.8286, 0.6326]]}, "definitions": "The barrier for holes is the channel's valence edge less the insulator's, and that for electrons is the insulator's conduction edge less the channel's. By our own rule, the glass's valence edge passes over one filled level for every 20 anions, which in oxides usually puts it 0.2 to 0.7 eV under the highest, and with nitrogen can put it further. Its conduction edge passes over up to as many empty levels that are spread over fewer than ten atoms.", "run_times": ["r²SCAN and HSE06 on the channel's crystal (4 atoms): 11 s on 16 vCPUs (Intel Xeon).", "melt, quench and vibrations of the glass with PET-MAD, 6 runs (107 atoms): 1,321 to 2,047 s each on 4 vCPUs (AMD EPYC).", "r²SCAN relaxation of the glass in the DFT code, 6 runs (107 atoms): 217 to 996 s each on 16 vCPUs (AMD EPYC, Intel Xeon).", "levels of the glass in the DFT code, once with HSE06 and twice with dielectric-dependent PBE0, 6 runs (107 atoms): 280 to 1,540 s each on 16 vCPUs (AMD EPYC, Intel Xeon).", "melt and quench of the insulator on the channel with PET-MAD, 10 runs (284 atoms): 825 to 2,512 s each on 16 vCPUs (AMD EPYC, Intel Xeon).", "r²SCAN relaxation of the stack in the DFT code, 10 runs (374 atoms): 382 to 1,075 s each on 16 vCPUs (AMD EPYC, Intel Xeon)."]}